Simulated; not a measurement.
{"formula": "SnF4", "space_group": "Ccce", "property": "orbital make-up of the electronic states", "method": {"name": "r²SCAN+rVV10, with Löwdin's projections of the states", "program": "our DFT code", "known_error": "In our tests on 61 crystals, our DFT code and VASP agreed within 0.05 eV on a centre and 1 point on a share nine times in ten, but another choice of orbitals often changes a share by 10 to 60% of itself, and typically moves a centre by 0.1 eV, or by 0.3 for an early metal's d and 0.7 for a metal's p."}, "notes": ["Our DFT code projects the states on free atoms' orbitals, made orthogonal by Löwdin's method, and our own script averages over energy, so counts and shares are approximate.", "A shell's centre is the mean energy of the middle 80% of its filled states, over all its element's atoms, and its marks are the means around their 10% and 90% points. Its count includes its share of the bonds, so a formally empty shell has one too.", "What a shell has below the lowest energy that is counted, as in the 2s bands of N, O and F, is left out, so its count can be short.", "Energies are from the valence-band top, and states are counted down to −12 eV, or −17 for Sn 5s. A shell may have gaps between its marks, so its centre is a mean and needn't be a level. Weight in a distant band can pull a mark far out, and the centre too.", "The shares of the highest filled and the lowest empty state are means over any states that are degenerate with them. Those within 0.3 eV can differ, since a flatter band nearby can outweigh that state.", "The rest of the states lies in shells that aren't named, such as most elements' outer s, or in no orbital, as between the atoms.", "These states are calculated without spin–orbit coupling, which would split Sn 5p.", "The remaining notes are on the crystal's structure and ground state.", "The gap of a halide in r²SCAN+rVV10 is typically 25 to 35% too narrow, by our tests."], "values": {"filled_shells": {"Sn 5s": {"electrons_per_atom": 0.6, "centre_eV": -5.84, "lower_mark_eV": -6.8, "upper_mark_eV": -4.8}, "Sn 5p": {"electrons_per_atom": 0.7, "centre_eV": -3.5, "lower_mark_eV": -4.3, "upper_mark_eV": -2.3}, "F 2p": {"electrons_per_atom": 5.6, "centre_eV": -1.68, "lower_mark_eV": -4.2, "upper_mark_eV": -0.2}}, "shares_within_0.3_eV_of_the_valence_band_top_percent": {"F 2p": 99, "the rest": 1}, "shares_within_0.3_eV_of_the_conduction_band_bottom_percent": {"Sn 5s": 62, "F 2p": 23, "Sn 5p": 1, "the rest": 13}, "shares_of_the_highest_filled_state_percent": {"F 2p": 99, "the rest": 1}, "shares_of_the_lowest_empty_state_percent": {"Sn 5s": 65, "F 2p": 22, "the rest": 13}}, "structure": {"origin_choice": 2, "cell": {"a": 4.89, "b": 9.775, "c": 4.853}, "sites": [["Sn", "4a", 0, 0.25, 0.25], ["F", "16i", 0.183, 0.1378, 0.5613]], "relaxed_in": "r²SCAN+rVV10", "starting_structure": "a calculated one from the Open Quantum Materials Database"}, "ground_state": {"method": "r²SCAN+rVV10", "program": "our DFT code", "energy_above_hull_meV_per_atom": 54, "magnetic_order": "none"}, "notes_on_the_results": {"notes": ["The remaining notes are on the crystal's structure and ground state.", "The crystal's relaxation began in space group P2/c with 10 atoms in the primitive cell, and ended within 0.03 Å of the higher symmetry of space group Ccce.", "The crystal lies 54 meV per atom above another structure of this formula, a measured one (COD 1528582) in space group I4/mmm."]}, "run_times": {"this_property": ["Our DFT code, r²SCAN+rVV10 single point with density of states (10 atoms, 150 k-points, 1,872-point k-mesh for the density of states): 20 s on 16 vCPUs (Intel Xeon)."]}}